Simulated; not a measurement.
{"formula": "Na3SrB5O10", "space_group": "P-1", "property": "electronic permittivity and Born charges", "method": {"name": "HSE06 perturbation theory, with the ions held, on the structure from r²SCAN", "program": "dft", "known_error": "In our tests of HSE06 on 19 crystals without moments, the electronic permittivity was typically 2% from the measured one, and at worst 35% too low."}, "notes": ["The indices and the reflectance, at normal incidence, hold well below the gap and above the vibrations, and the polarisability is by Clausius and Mossotti's relation. A single permittivity is a mean over directions, and the single index and the reflectance follow from the mean electronic permittivity. The principal indices are listed lowest first, and the birefringence is their spread.", "Tensors have x along a and y in the plane of a and b, and a Born tensor is that of the atom at its site's listed position, with a row for each direction of the field. An element's sites are numbered in the structure's order.", "The structure's stability wasn't tested in HSE06.", "The remaining notes are on the crystal's structure and ground state.", "The gap in r²SCAN is typically 20 to 30% too narrow, by our tests."], "values": {"electronic_permittivity": 2.37, "refractive_index": 1.54, "principal_refractive_indices": [1.518, 1.532, 1.565], "birefringence": 0.046, "reflectance_below_the_gap": 0.045, "electronic_polarisability_Å3_per_formula_unit": 16.6, "electronic_permittivity_tensor": [[2.38, 0.02, 0.05], [0.02, 2.34, 0.05], [0.05, 0.05, 2.38]], "born_charges_e": [{"site": "Na1", "mean": 1.1, "tensor": [[1.13, 0.05, -0.04], [0.02, 1.05, 0.05], [0.03, 0.02, 1.13]]}, {"site": "Na2", "mean": 1.09, "tensor": [[1.19, 0.06, 0.03], [0.04, 1.05, -0.07], [-0.06, -0.03, 1.04]]}, {"site": "Na3", "mean": 1.13, "tensor": [[1.11, 0, -0.02], [0.04, 1.15, 0.06], [0.03, 0.03, 1.12]]}, {"site": "Sr", "mean": 2.39, "tensor": [[2.35, -0.03, -0.05], [-0.09, 2.43, -0.02], [0, -0.01, 2.4]]}, {"site": "B1", "mean": 1.92, "tensor": [[1.46, -0.27, 0.81], [-0.24, 2.52, -0.1], [0.99, -0.22, 1.79]]}, {"site": "B2", "mean": 1.9, "tensor": [[2.03, 0.53, -0.17], [0.49, 1.04, 0.49], [-0.29, 0.55, 2.64]]}, {"site": "B3", "mean": 2.39, "tensor": [[2.35, 0.08, 0.46], [0.16, 2.25, 0.22], [0.41, 0.23, 2.58]]}, {"site": "B4", "mean": 1.95, "tensor": [[1.47, -0.36, 0.7], [-0.35, 2.78, 0.26], [0.71, 0.23, 1.6]]}, {"site": "B5", "mean": 2.01, "tensor": [[2.94, 0.43, -0.14], [0.56, 0.93, 0.44], [-0.3, 0.5, 2.16]]}, {"site": "O1", "mean": -1.66, "tensor": [[-1.42, 0.33, -0.23], [0.31, -1.73, 0.29], [-0.31, 0.36, -1.84]]}, {"site": "O2", "mean": -1.59, "tensor": [[-1.48, -0.08, 0.2], [-0.07, -1.14, -0.2], [0.25, -0.22, -2.16]]}, {"site": "O3", "mean": -1.57, "tensor": [[-1.31, -0.27, -0.27], [-0.24, -1.11, -0.49], [-0.13, -0.53, -2.29]]}, {"site": "O4", "mean": -1.62, "tensor": [[-1.59, 0.26, -0.77], [0.18, -1.48, -0.03], [-0.84, 0.04, -1.79]]}, {"site": "O5", "mean": -1.51, "tensor": [[-1.17, 0.43, -0.36], [0.42, -2.33, 0.22], [-0.43, 0.27, -1.04]]}, {"site": "O6", "mean": -1.54, "tensor": [[-1.93, -0.26, 0.57], [-0.28, -0.8, -0.21], [0.64, -0.27, -1.88]]}, {"site": "O7", "mean": -1.66, "tensor": [[-2.4, -0.41, 0.3], [-0.42, -1.31, 0.14], [0.31, 0.1, -1.28]]}, {"site": "O8", "mean": -1.58, "tensor": [[-1.19, -0.17, -0.49], [-0.16, -2.03, -0.53], [-0.46, -0.54, -1.5]]}, {"site": "O9", "mean": -1.56, "tensor": [[-2.14, -0.47, -0.43], [-0.53, -1.09, -0.33], [-0.41, -0.34, -1.45]]}, {"site": "O10", "mean": -1.6, "tensor": [[-1.39, 0.15, -0.1], [0.16, -2.18, -0.19], [-0.14, -0.17, -1.24]]}]}, "structure": {"cell": {"a": 7.265, "b": 7.565, "c": 9.702, "alpha": 80.89, "beta": 70.58, "gamma": 61.78}, "sites": [["Na", "2i", 0.1526, 0.4959, 0.3359], ["Na", "2i", 0.2058, 0.2822, 0.9479], ["Na", "2i", 0.2777, 0.0161, 0.6147], ["Sr", "2i", 0.213, 0.9475, 0.2751], ["B", "2i", 0.139, 0.6763, 0.5802], ["B", "2i", 0.1603, 0.7496, 0.046], ["B", "2i", 0.3032, 0.6261, 0.7865], ["B", "2i", 0.3874, 0.335, 0.636], ["B", "2i", 0.4919, 0.7713, 0.8774], ["O", "2i", 0.0127, 0.7944, 0.4981], ["O", "2i", 0.0212, 0.7781, 0.1799], ["O", "2i", 0.1579, 0.6512, 0.9376], ["O", "2i", 0.1708, 0.7504, 0.6876], ["O", "2i", 0.2341, 0.4675, 0.564], ["O", "2i", 0.3205, 0.8195, 0.0108], ["O", "2i", 0.3348, 0.1995, 0.1427], ["O", "2i", 0.4091, 0.4122, 0.7479], ["O", "2i", 0.4706, 0.6883, 0.7697], ["O", "2i", 0.4945, 0.8573, 0.3959]], "relaxed_in": "r²SCAN", "starting_structure": "a measured one from the Crystallography Open Database"}, "ground_state": {"method": "r²SCAN", "program": "dft", "energy_above_hull_meV_per_atom": 0, "magnetic_order": "none"}, "run_times": {"this_property": ["HSE06 single point (38 atoms, 8 k-points): 25 s on 16 vCPUs (Intel Xeon).", "HSE06 DFPT permittivity and Born charges with their ground state (38 atoms, 8 k-points, further k-points of its own for the field's response): 2.9 min on 16 vCPUs (Intel Xeon).", "Together these used 53 vCPU-minutes."]}}